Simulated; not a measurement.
{"formula": "Nb2NiRuSn2", "space_group": "I-42d", "property": "point defect", "of": {"defect": "Sn vacancy"}, "method": {"name": "r²SCAN supercell at one k-point, searched from several starting structures in PBEsol, corrected for its size, and set against HSE06's band edges", "program": "VASP 6.6.1, with our DFT code for the band edges and the permittivity, and pydefect 0.10.1 for the correction"}, "notes": ["Charges from +2 to −4 were calculated, in a supercell of 60 atoms whose images lie 11.4 Å apart. There, at one mean-value k-point, away from Γ, VASP relaxed 17 defect structures with PBEsol, and then, with r²SCAN, the best at each charge that the defect held. A relaxation stops, often at its first step in the second functional, once it is predicted to gain under 4 meV more in the first or 8 meV in the second, and that gain is counted. One that runs out of steps may have up to 50 meV left. The size correction (after Kumagai and Oba) uses a static permittivity of 35 to 36 by axis.", "The remaining notes are on the crystal's structure and ground state.", "In an intermetallic compound, boride, carbide or silicide of a transition metal, the gap in r²SCAN can be too wide as well as too narrow."], "caution": "Some of these results are doubtful; see the notes after them.", "structure": {"cell": {"a": 6.085, "c": 12.134}, "sites": [["Nb", "8d", 0.2532, 0.25, 0.125], ["Ni", "4a", 0, 0, 0], ["Ru", "4b", 0, 0, 0.5], ["Sn", "8d", 0.7626, 0.25, 0.125]], "relaxed_in": "r²SCAN", "starting_structure": "a calculated one from the Open Quantum Materials Database"}, "values": {"host_band_gap_eV": 0.57, "stable_charges": [2, 1, 0], "further_charges_may_be_stable": true, "transition_levels": [{"charges": "+2/+1", "above_valence_band_eV": 0.27, "below_conduction_band_eV": 0.3}, {"charges": "+1/0", "above_valence_band_eV": 0.37, "below_conduction_band_eV": 0.2}], "formation_energy_with_fermi_level_at_valence_band_top_eV": {"+2": 3.69, "+1": 3.95, "0": 4.33}, "formation_energy_with_fermi_level_in_mid_gap_eV": 4.24, "growth_for_these_energies": {"favours_the_defect": "most", "chemical_potentials_from_elements_at_0_K_eV": {"Sn": -0.47}, "in_equilibrium_with": ["solid Nb₂Ru₃Sn₂ from OQMD", "solid NbNi₃ from the Materials Project", "solid Nb₂Ru from OQMD"]}, "opposite_growth": {"chemical_potentials_from_elements_at_0_K_eV": {"Sn": 0.0}, "in_equilibrium_with": ["elemental Sn"], "adds_to_formation_energy_eV": 0.47}, "unpaired_electrons": {"+2": 0, "+1": 1, "0": 2}, "capture_of_a_carrier": {"charge_before": 2, "captures": "electron", "zero_phonon_line_eV": 0.3, "relaxation_energy_eV": 0.08, "mean_phonon_energy_meV": null, "huang_rhys_factor": null, "classical_barrier_to_nonradiative_capture_eV": null, "emission_peak_if_radiative_eV": 0.23, "emission_width_at_300_K_eV": 0.15}}, "ground_state": {"method": "r²SCAN", "program": "our DFT code", "energy_above_hull_meV_per_atom": 0, "magnetic_order": "none"}, "notes_on_the_results": {"notes": ["Aligned by the mean electrostatic potential, HSE06's valence-band top lies 0.32 eV below r²SCAN's, and its conduction-band bottom 0.10 eV below r²SCAN's, whose gap is 0.34 eV with the supercell's settings. These values leave out spin–orbit coupling, which hardly changes the ground state's gap. Unless it is said below, a deep level stays put while those edges move, so its depth changes by that edge's shift.", "At a charge of 0 the electron has a wide orbital made of the band's own states, so that electron's energy is counted from the conduction-band bottom, and moves with it from r²SCAN to HSE06.", "At a charge of 0, with two unpaired electrons and 72% of the atoms' spin on eight Nb, its 2 nearest Ni (at first 2.59 Å away) move by under 0.05 Å on average, its 2 nearest Ru (at first 2.68 Å away) move about 0.1 Å inwards, and its 6 nearest Nb (at first 2.99 to 3.10 Å away) move about 0.05 Å inwards. At a charge of +1, with one unpaired electron and 70% of the atoms' spin on seven Nb, its 2 nearest Ni (at first 2.59 Å away) move by under 0.05 Å on average, its 2 nearest Ru (at first 2.68 Å away) move about 0.15 Å inwards, and its 6 nearest Nb (at first 2.99 to 3.10 Å away) move by under 0.05 Å on average. At a charge of +2, its 2 nearest Ni (at first 2.59 Å away) move about 0.05 Å inwards, its 2 nearest Ru (at first 2.68 Å away) move about 0.15 Å inwards, and its 6 nearest Nb (at first 2.99 to 3.10 Å away) move by under 0.05 Å on average.", "At a charge of +2 the defect can capture an electron from the conduction-band bottom, which frees 0.30 eV. The atoms then move, by 1.5 amu^½ Å in mass-weighted distance, and give 0.08 eV to phonons, so the emission peaks at 0.23 eV. They relax too little within the cell for the phonons' energy to be told from noise, but by a classical estimate the band is 0.15 eV wide at half its height at 300 K. As it came, that energy is 18 meV, for a Huang–Rhys factor of 4.2, which is only for information. The two states' parabolas cross 0.17 eV up, which is the classical barrier to capture without light. Any error in HSE06's gap passes into these energies. With so little relaxation the barrier can't be told from noise either. In our tests in GaN, this method's emission peaks were 0.15 to 0.9 eV too low.", "This method has missed carriers that trap themselves on low-spin Co in its oxides, so it may miss one on Ni and Ru here, and a level near a band edge may in truth be deeper. That near the valence-band top, and at so high a charge, (+2/+1) may not lie in the gap at all, given the error of the correction for the cell's size.", "These further numbers aren't settled. A state at a charge of −1 isn't counted, since a carrier is too loosely held for this method to be trusted on its energy. If it is counted, then by r²SCAN's own states, at +2, +1, 0, −1, −2, −3 and −4, (0/−1) lies 0.06 eV below the conduction-band bottom. A carrier in a wide orbital is counted from its band edge there, and moves with it from r²SCAN to HSE06. The energy of so spread an electron depends on the cell. At its one k-point, the perfect crystal's lowest empty level lies 0.10 eV above the conduction-band bottom.", "With the Fermi level at the valence-band top, the formation energy is 6.18 eV at a charge of −3 and 7.05 eV at −4. By these runs those charges are never stable, and in a larger cell the defect may not keep them.", "The level (+2/+1) lies inside r²SCAN's own valence band, and would leave the gap if it moved with that edge to HSE06's. The charge +1 is stable by only 0.05 eV, which is within this method's error, so it may not be stable at all. Each charge's spin was chosen at a k-point that splits degenerate levels, and in PBEsol unless another came close there, so a higher one may be the true one."], "on_the_method": {"known_error": "This sort of defect wasn't checked systematically, but donors' levels deeper than 0.1 eV were 0.4 eV from measured ones on average, and anion vacancies' 0.6 eV; formation energies were 0.5 eV off for Schottky and Frenkel pairs, nearly all in halides, and a like calculation of neutral oxygen vacancies was 0.8 eV off."}}, "run_times": {"this_property": ["Our DFT code, r²SCAN single point (12 atoms, 75 k-points): 10 s on 4 vCPUs (AMD EPYC).", "Our DFT code, HSE06 single point with band energies (12 atoms, 75 k-points, bands at 5 k-points): 2.4 min on 16 vCPUs (AMD EPYC).", "Our DFT code, r²SCAN single point with band energies (12 atoms, 75 k-points, bands at 4 k-points): 8 s on 4 vCPUs (AMD EPYC).", "Our DFT code, r²SCAN DFPT Γ-point phonons, permittivity and Born charges with their ground state (12 atoms, 200 k-points, further k-points of its own for the field's response): 2.6 min on 16 vCPUs (AMD EPYC).", "pydefect, finite-size charge corrections, 24 runs: 1 to 2 s each on 4 vCPUs, summing to 47 s.", "Its runs, timed or not, include those on the perfect crystal, and any on an element, but not those behind its hull of competing phases."]}}